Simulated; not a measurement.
{"formula": "CaSn(H2PO2)6", "space_group": "R-3", "property": "band gap", "method": {"name": "HSE06, without phonons or spin–orbit coupling, but for the values that name the coupling", "program": "dft"}, "notes": ["HSE06's band edges were sought on its k-mesh, at points where the ground state's bands lie at or near their edges, and where its own levels pointed to a narrower gap. So a place that symmetry doesn't fix is usually taken from those bands, and is only rough.", "The change that spin–orbit coupling makes to the gap is from HSE06 made self-consistent with it.", "Coordinates of k are in the reciprocal axes of the conventional cell."], "values": {"band_gap_eV": 6.11, "gap_type": "indirect", "valence_top_at": "zone-boundary point k = (0, 1, 0.5)", "conduction_bottom_at": "near k = (0, 0, 0.8)", "least_direct_gap_eV": 6.26, "least_direct_gap_at": "near k = (0, 0, 0.94)", "band_gap_with_spin_orbit_eV": 6.12, "least_direct_gap_with_spin_orbit_eV": 6.27}, "structure": {"cell": {"a": 11.644, "c": 9.729}, "sites": [["Ca", "3a", 0, 0, 0], ["Sn", "3b", 0, 0, 0.5], ["H", "18f", 0.0071, 0.3636, 0.9445], ["H", "18f", 0.0375, 0.5123, 0.3157], ["P", "18f", 0.0332, 0.8121, 0.7174], ["O", "18f", 0.0496, 0.8691, 0.8585], ["O", "18f", 0.0581, 0.1654, 0.3819]], "relaxed_in": "r²SCAN+rVV10", "starting_structure": "a measured one from the Crystallography Open Database"}, "ground_state": {"method": "r²SCAN+rVV10", "program": "dft", "energy_above_hull_meV_per_atom": 63, "band_gap_eV": 5.01, "band_gap_with_spin_orbit_eV": 5.02, "magnetic_order": "none"}, "notes_on_the_results": {"on_the_method": {"known_error": "In our tests on 19 crystals other than halides to which it gave over 6 eV, HSE06 missed the measured gap, mostly an edge of absorption, by 0.65 eV on average, and was usually too narrow."}}, "run_times": {"this_property": ["HSE06 single point with band energies, 2 runs (32 atoms, 3×3×3 k-mesh): 29 s (bands at 5 k-points) and 29 s (bands at 3 k-points) on 16 vCPUs (AMD EPYC).", "HSE06+SOC single point with band energies (32 atoms, 3×3×3 k-mesh, bands at 3 k-points): 2.9 min on 16 vCPUs (AMD EPYC).", "Together these used 62 vCPU-minutes."]}}